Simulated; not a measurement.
{"formula": "Mo3Os", "space_group": "Pm-3n", "property": "relaxed structure and formation energy", "method": {"name": "r²SCAN", "program": "dft", "known_error": "On alloys and other crystals with few anions or none in our tests, it missed measured formation enthalpies by 0.05 eV per atom and volumes by 1.5% on average. Its competing phases and elements may have used one too. Put on one zero, their energies agreed within 0.13 meV per atom in nine of ten, but about one magnetic run in fifty ended in another state."}, "notes": ["A learned potential took the relaxation's first steps, and DFT finished it. No distortion of lower symmetry was looked for, except any that an order of spins or orbitals brings, so the crystal may be unstable against one.", "The values with spin–orbit coupling rest on a further run, with no atom moved. All the others leave it out.", "The hull is built from a list of measured and predicted phases of these elements, in the same method. Most of those were relaxed by a learned potential and then loosely by DFT, which in a few left the potential's cell as it was.", "In our tests the cohesive energies of 22 transition metals missed by 0.4 eV per atom on average, and a compound carries its elements' errors in proportion.", "The states at the Fermi level are averaged over about 0.1 eV.", "The formation energy is relative to bcc Mo and hcp Os.", "Our list of phases has no other structure of this formula, so none was compared."], "values": {"formation_energy_eV_per_atom": 0.009, "energy_above_hull_meV_per_atom": 26, "cohesive_energy_eV_per_atom": 6.24, "band_gap_eV": 0.0, "states_at_fermi_level_per_eV_per_atom": 0.91, "unenhanced_sommerfeld_coefficient_mJ_per_K2_per_mol_of_atoms": 2.14, "density_g_per_cm3": 12.94, "volume_Å3_per_atom": 15.34, "magnetic_order": "none", "formation_energy_with_spin_orbit_eV_per_atom": 0.003, "band_gap_with_spin_orbit_eV": 0.0, "states_at_fermi_level_with_spin_orbit_per_eV_per_atom": 0.94, "dimensions_of_bonding": 3, "is_polar": false, "nearest_neighbours_Å": {"Mo–Mo": 2.48, "Mo–Os": 2.78}, "neighbours": {"Mo": "10 Mo (2 at 2.48 and 8 at 3.04 Å) and 4 Os at 2.78 Å", "Os": "12 Mo at 2.78 Å [icosahedron]"}, "lowest_mixture_of_other_formulas": [{"formula": "Mo", "share_of_atoms": 0.667}, {"formula": "MoOs3", "space_group": "P6_3/mmc", "share_of_atoms": 0.333, "formation_energy_eV_per_atom": -0.051, "structure_is_by_analogy": true}], "energy_above_that_mixture_meV_per_atom": 26}, "measured": ["Measured at an unlisted temperature: a = 4.968 Å (Lambert et al., Journal of Low Temperature Physics 57, 529, 1984; COD 1538575). The relaxed volume is 0.1% larger.", "Measured: band gap 0 eV (A15, a metal, no gap).", "Measured: density 13.1 g/cm³ (approximate).", "Measured: volume 15.33 Å³/atom (diffraction).", "Measured: volume 15.34 Å³/atom (diffraction)."], "structure": {"cell": {"a": 4.97}, "sites": [["Mo", "6c", 0.25, 0, 0.5], ["Os", "2a", 0, 0, 0]], "relaxed_in": "r²SCAN", "before_relaxation": {"source": "a measured one from the Crystallography Open Database", "space_group": "Pm-3n", "cell": {"a": 4.968}, "sites": [["Mo", "6c", 0.25, 0, 0.5], ["Os", "2a", 0, 0, 0]]}}, "notes_on_the_results": {"notes": ["The relaxed crystal is itself among the listed phases, one from the Materials Project, and the Materials Project or the COD lists a sample in its space group.", "No lower state came from starting with parallel or opposed spins."]}, "run_times": {"relaxation_and_ground_state": ["r²SCAN single point, 14 runs: from 4 s (8 atoms, 256 k-points, light settings) to 36 s (16 atoms, 128 k-points, spin-polarised, light settings) on 4 vCPUs, summing to 2.9 min.", "r²SCAN relaxation (8 atoms, 500 k-points, 4 steps): 5 s on 4 vCPUs (Intel Xeon 6975P-C).", "r²SCAN single point with band energies (8 atoms, 500 k-points, bands at 100 k-points): 9 s on 4 vCPUs (Intel Xeon Platinum 8488C).", "r²SCAN single point with density of states (8 atoms, 128 k-points, 1,024-point k-mesh for the density of states): 4 s on 4 vCPUs (AMD EPYC 9R45).", "r²SCAN+SOC single point with density of states (8 atoms, 128 k-points, 1,024-point k-mesh for the density of states): 13 s on 4 vCPUs (AMD EPYC).", "Together these used 14 vCPU-minutes."]}}